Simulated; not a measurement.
{"material": "amorphous SiO₂/largely crystalline HfO₂ with an oxide layer of 75% Y and 25% Ta", "family": "dipole layers between amorphous silica and largely crystalline hafnia", "design": {"dopant": "Y", "codopant": "Ta", "share": 25}, "added_cations_1e14_per_cm2": {"Ta": 1.81, "Y": 5.44}, "method": "Learned potentials made this structure. NEP89 quenched the two films, and PET-MAD relaxed them, and then, with every mass set to 25 u, melted the middle of the stack at 5000 K, held it at 3200 K for 4.5 ps, cooled it to 1400 K in 9 ps and then to 100 K, and relaxed it. r²SCAN at 500 eV (PAW, Γ point, dipole correction) then relaxed it for up to 12 steps, towards 0.12 eV/Å. Atoms tagged 0 stayed where the potentials put them, and those tagged 2 moved as one body. The undoped stacks' and crystalline oxides' values were calculated beforehand in the DFT code, with the same PAW files. A threshold shift is the vacuum step of a blank, which is the same stack with a layer of HfO₂, less this stack's.", "check_against_measurements": "This method missed its check: for six elements, differences between mean shifts were 0.32 V off, where 0.25 was allowed and predicting no change gives 0.44. That supports a large change's direction, and not its size. The other quantities are unchecked. Measured with Y alone, in other stacks: −0.14 V for 0.1 nm of its oxide, and −0.22 V for 0.7 nm (Zheng et al., IEEE Transactions on Electron Devices, 2022).", "limits": "There is no silicon channel, gate metal or fixed charge, and the layer was put at the interface by hand. The potentials have no explicit long-range electrostatics. PET-MAD's energies favour large dipoles more than r²SCAN's do, so it probably exaggerates differences between layers. The slab's free faces can set its gap. The melt's height is fixed by an assumed volume for each oxide, which the added thickness mostly repeats.", "note": "This is one small glass. Its step scatters from glass to glass by 0.6 to 1.2 V, depending on the layer, so only the mean of many is a prediction. A state's shares are as the DFT code divides it among the atoms, and another division would give other shares.", "zero_of_the_shifts": "The blank only adds HfO₂ to HfO₂, which should shift nothing, yet its vacuum step lies 0.26 ± 0.05 V from that of the stack with no layer, for an unknown cause. So the zero of these shifts is unsure by about that much, and those from the blank were mostly more negative than the measured ones. This layer's mean shift is negative from the blank and positive from the stack with no layer, so the calculation doesn't show which way it moves a threshold.", "threshold_shift_of_all_cells_V": {"mean": -0.205, "standard_error": 0.072, "cells": 128, "mean_from_the_stack_with_no_layer": 0.06}, "r2SCAN": {"vacuum_step_hafnia_less_silica_eV": -2.377, "slab_gap_eV": 3.587, "highest_filled_state_shares": {"O": 0.95, "Si": 0.02, "Hf": 0.0, "Y": 0.02, "Ta": 0.0}, "lowest_empty_state_shares": {"O": 0.39, "Si": 0.0, "Hf": 0.61, "Y": 0.0, "Ta": 0.0}, "threshold_shift_V": 0.433, "largest_force_left_eV_per_angstrom": 0.111, "dopants": {"Ta": {"effective_coordination_number": 4.51, "oxygen_bond_angstrom": 1.903, "share_of_its_oxygens_on_Si": 0.3, "share_of_its_oxygens_on_Hf": 0.4}, "Y": {"effective_coordination_number": 5.3, "oxygen_bond_angstrom": 2.253, "share_of_its_oxygens_on_Si": 0.62, "share_of_its_oxygens_on_Hf": 0.38}}, "Si_O_Si_bridges": 39, "oxygens_on_one_Si": 18, "O_O_bonds": 0}, "structure_from_the_learned_potentials": {"cell_angstrom": [10.5, 10.5, 30.0], "elements": "O O O O O Si Si O Si Si Si Si O O O O O O Si O O O Si O Si Si O Si Si O O O O O O Si O O O O Si O O O O Si Si Si O O O Si Si Si O O O O O O O Si O O O Si O O Si Si O O Hf Hf O Hf Hf O Hf O O O O O Hf O O O O Hf O O Hf Hf Hf Hf Hf O Hf O O Hf Hf O O O O O O O O Hf O O Hf O Hf O O O O O Hf O O Hf O O O O O Hf O O O O Hf O Hf O O O Hf O Y O O Y O Y O O Ta O Y O O O Y O O Ta O Y O O", "tags": "1110001010101101001111000100110001011100111010110101001111011100011100002121211222111211111221211111222121112222222222212111111221222111211212221111111111111111111111", "positions_angstrom": [[6.004, 9.672, 11.163], [1.616, 7.594, 10.37], [10.466, 8.608, 12.729], [3.056, 2.138, 5.56], [9.836, 2.84, 7.853], [6.588, 8.017, 8.81], [10.158, 7.043, 12.498], [6.633, 6.939, 7.606], [2.907, 8.222, 9.637], [5.746, 5.693, 7.118], [6.242, 2.687, 11.596], [9.728, 3.36, 6.299], [8.67, 9.9, 10.871], [9.792, 10.369, 14.49], [7.892, 8.933, 8.655], [0.404, 0.66, 12.184], [4.562, 0.267, 6.728], [6.863, 2.815, 7.793], [5.401, 8.187, 11.334], [2.434, 2.38, 11.809], [7.284, 1.435, 11.708], [6.318, 7.32, 10.266], [1.737, 2.535, 6.394], [1.404, 1.349, 7.47], [3.181, 6.99, 6.973], [0.26, 7.009, 9.688], [0.522, 5.616, 8.802], [4.098, 9.515, 7.594], [9.087, 0.998, 15.393], [1.83, 10.044, 13.995], [2.936, 9.624, 8.746], [5.341, 8.984, 8.483], [10.031, 4.957, 6.424], [10.473, 3.274, 12.128], [1.696, 6.51, 6.572], [0.856, 2.09, 11.522], [3.836, 8.295, 10.952], [0.928, 4.618, 15.405], [3.284, 7.019, 8.608], [5.412, 4.876, 8.479], [2.905, 9.818, 15.164], [0.593, 1.792, 9.93], [7.005, 4.043, 11.985], [1.871, 3.975, 7.162], [4.991, 2.363, 12.564], [6.883, 3.196, 6.198], [2.369, 4.859, 16.097], [3.52, 3.048, 12.854], [3.531, 8.483, 6.472], [3.679, 4.659, 12.584], [0.426, 2.668, 5.438], [0.363, 10.059, 13.33], [5.512, 3.273, 8.593], [0.095, 1.511, 8.426], [10.258, 8.422, 9.029], [8.879, 6.396, 13.256], [9.8, 6.683, 10.932], [2.565, 3.442, 16.901], [6.562, 4.777, 6.069], [2.592, 0.127, 16.564], [7.173, 9.762, 13.328], [9.15, 9.597, 9.316], [9.449, 0.382, 8.328], [4.343, 6.039, 6.393], [8.344, 2.953, 5.591], [7.353, 10.332, 11.804], [5.62, 2.764, 10.092], [5.31, 7.35, 12.715], [0.892, 5.282, 7.264], [4.426, 1.811, 6.351], [4.299, 2.592, 7.774], [5.72, 2.302, 5.503], [7.516, 1.794, 24.132], [0.622, 2.748, 20.429], [2.263, 0.651, 24.551], [0.647, 8.269, 20.414], [4.015, 1.801, 24.131], [5.771, 9.535, 20.788], [9.271, 0.277, 18.898], [2.26, 5.904, 24.559], [0.512, 3.054, 22.553], [9.263, 8.344, 24.5], [5.746, 7.016, 20.786], [0.144, 6.639, 19.391], [4.034, 2.805, 20.398], [5.767, 0.65, 24.554], [4.05, 4.363, 19.125], [2.255, 6.006, 17.284], [2.343, 1.618, 20.569], [7.489, 2.72, 20.402], [9.345, 1.604, 20.504], [0.51, 5.58, 22.744], [4.01, 7.054, 24.129], [2.357, 0.244, 18.96], [9.263, 9.712, 23.022], [5.788, 5.543, 19.408], [7.414, 8.274, 20.433], [5.816, 4.177, 20.956], [9.267, 5.221, 19.086], [9.24, 4.183, 20.817], [9.26, 5.902, 24.562], [0.512, 1.797, 24.132], [5.764, 9.715, 23.026], [7.555, 9.471, 18.822], [5.762, 5.906, 24.558], [2.317, 9.524, 20.811], [4.178, 6.823, 18.849], [2.218, 4.169, 20.913], [7.515, 0.329, 22.734], [5.762, 3.093, 24.506], [9.264, 3.089, 24.514], [2.262, 9.718, 23.023], [2.259, 8.345, 24.495], [0.512, 8.306, 22.542], [7.513, 7.051, 24.131], [0.512, 0.332, 22.736], [9.262, 4.461, 23.039], [7.522, 3.052, 22.553], [5.759, 8.347, 24.501], [4.025, 9.462, 18.834], [4.013, 8.306, 22.543], [0.628, 4.145, 18.901], [2.302, 5.508, 19.248], [2.34, 7.007, 20.59], [0.694, 1.558, 18.702], [5.808, 0.283, 18.868], [9.279, 9.202, 20.818], [7.517, 8.301, 22.544], [4.012, 5.579, 22.746], [4.008, 1.549, 18.63], [4.016, 0.332, 22.738], [5.763, 4.467, 23.036], [2.264, 3.092, 24.506], [6.007, 2.957, 16.564], [7.814, 6.605, 19.396], [5.734, 1.673, 20.512], [0.511, 7.053, 24.128], [9.636, 2.486, 15.05], [4.056, 8.182, 20.408], [9.261, 0.646, 24.552], [0.581, 9.529, 18.859], [7.515, 5.578, 22.745], [2.26, 4.465, 23.035], [4.014, 3.054, 22.549], [9.94, 4.359, 13.816], [7.542, 1.456, 18.781], [3.131, 8.221, 15.202], [0.344, 2.905, 16.91], [7.302, 4.122, 18.904], [4.352, 7.159, 16.656], [7.506, 0.854, 15.302], [9.556, 0.811, 16.953], [6.172, 9.972, 15.063], [3.187, 2.696, 14.387], [6.817, 5.759, 13.11], [6.066, 5.75, 17.269], [0.921, 6.184, 13.036], [4.361, 10.479, 14.608], [3.068, 6.533, 13.278], [7.519, 4.74, 14.901], [5.634, 0.139, 16.86], [7.16, 4.327, 16.674], [3.591, 5.535, 15.237], [4.081, 1.942, 16.21], [6.099, 8.231, 15.593], [9.085, 4.374, 17.214]]}, "structure_after_r2SCAN": {"cell_angstrom": [10.5, 10.5, 30.0], "elements": "O O O O O Si Si O Si Si Si Si O O O O O O Si O O O Si O Si Si O Si Si O O O O O O Si O O O O Si O O O O Si Si Si O O O Si Si Si O O O O O O O Si O O O Si O O Si Si O O Hf Hf O Hf Hf O Hf O O O O O Hf O O O O Hf O O Hf Hf Hf Hf Hf O Hf O O Hf Hf O O O O O O O O Hf O O Hf O Hf O O O O O Hf O O Hf O O O O O Hf O O O O Hf O Hf O O O Hf O Y O O Y O Y O O Ta O Y O O O Y O O Ta O Y O O", "tags": "1110001010101101001111000100110001011100111010110101001111011100011100002121211222111211111221211111222121112222222222212111111221222111211212221111111111111111111111", "positions_angstrom": [[6.101, 9.644, 11.196], [1.645, 7.63, 10.358], [10.772, 8.536, 12.7], [3.056, 2.138, 5.56], [9.836, 2.84, 7.853], [6.588, 8.017, 8.81], [10.393, 6.995, 12.478], [6.633, 6.939, 7.606], [2.954, 8.226, 9.646], [5.746, 5.693, 7.118], [6.359, 2.668, 11.539], [9.728, 3.36, 6.299], [8.801, 9.847, 10.832], [10.212, 10.254, 14.49], [7.892, 8.933, 8.655], [0.674, 0.561, 12.14], [4.562, 0.267, 6.728], [6.863, 2.815, 7.793], [5.495, 8.158, 11.342], [2.625, 2.269, 11.74], [7.413, 1.42, 11.576], [6.37, 7.299, 10.251], [1.737, 2.535, 6.394], [1.404, 1.349, 7.47], [3.181, 6.99, 6.973], [0.304, 7.014, 9.666], [0.522, 5.616, 8.802], [4.098, 9.515, 7.594], [9.506, 0.895, 15.362], [2.222, 9.929, 13.908], [2.936, 9.624, 8.746], [5.341, 8.984, 8.483], [10.031, 4.957, 6.424], [10.684, 3.187, 12.168], [1.696, 6.51, 6.572], [1.032, 2.017, 11.49], [3.92, 8.233, 10.954], [1.411, 4.537, 15.33], [3.284, 7.019, 8.608], [5.412, 4.876, 8.479], [3.286, 9.718, 15.098], [0.638, 1.774, 9.92], [7.091, 4.042, 11.926], [1.871, 3.975, 7.162], [5.18, 2.285, 12.573], [6.883, 3.196, 6.198], [2.86, 4.748, 16.006], [3.681, 2.922, 12.819], [3.531, 8.483, 6.472], [3.781, 4.528, 12.537], [0.426, 2.668, 5.438], [0.729, 9.965, 13.284], [5.512, 3.273, 8.593], [0.095, 1.511, 8.426], [10.276, 8.378, 8.948], [9.153, 6.377, 13.315], [9.889, 6.687, 10.946], [3.077, 3.362, 16.849], [6.562, 4.777, 6.069], [2.995, 0.056, 16.495], [7.465, 9.748, 13.246], [9.192, 9.562, 9.261], [9.449, 0.382, 8.328], [4.343, 6.039, 6.393], [8.344, 2.953, 5.591], [7.499, 10.323, 11.725], [5.631, 2.761, 10.091], [5.484, 7.28, 12.702], [0.892, 5.282, 7.264], [4.426, 1.811, 6.351], [4.299, 2.592, 7.774], [5.72, 2.302, 5.503], [8.075, 1.66, 24.011], [1.148, 2.632, 20.308], [2.822, 0.516, 24.43], [1.192, 8.139, 20.293], [4.574, 1.666, 24.01], [6.316, 9.414, 20.673], [9.799, 0.147, 18.822], [2.819, 5.77, 24.438], [1.071, 2.92, 22.432], [9.822, 8.209, 24.38], [6.291, 6.899, 20.663], [0.695, 6.504, 19.286], [4.56, 2.681, 20.274], [6.326, 0.516, 24.434], [4.595, 4.252, 19.025], [2.769, 5.905, 17.186], [2.87, 1.501, 20.465], [8.023, 2.606, 20.288], [9.877, 1.483, 20.41], [1.069, 5.445, 22.623], [4.57, 6.92, 24.008], [2.872, 0.126, 18.846], [9.822, 9.577, 22.901], [6.335, 5.427, 19.288], [7.959, 8.148, 20.307], [6.381, 4.063, 20.837], [9.813, 5.098, 18.94], [9.786, 4.066, 20.69], [9.82, 5.768, 24.441], [1.071, 1.662, 24.011], [6.323, 9.581, 22.905], [8.082, 9.345, 18.705], [6.322, 5.772, 24.437], [2.854, 9.398, 20.7], [4.717, 6.705, 18.735], [2.753, 4.05, 20.792], [8.074, 0.194, 22.613], [6.321, 2.958, 24.385], [9.823, 2.954, 24.393], [2.821, 9.583, 22.902], [2.818, 8.211, 24.374], [1.071, 8.171, 22.421], [8.072, 6.917, 24.01], [1.071, 0.198, 22.615], [9.821, 4.327, 22.918], [8.081, 2.917, 22.432], [6.318, 8.212, 24.38], [4.545, 9.349, 18.726], [4.572, 8.172, 22.422], [1.151, 4.015, 18.769], [2.834, 5.389, 19.142], [2.887, 6.887, 20.478], [1.208, 1.434, 18.61], [6.324, 0.174, 18.782], [9.823, 9.082, 20.701], [8.076, 8.166, 22.424], [4.571, 5.444, 22.625], [4.523, 1.444, 18.526], [4.575, 0.198, 22.618], [6.322, 4.332, 22.915], [2.824, 2.957, 24.385], [6.441, 2.844, 16.478], [8.366, 6.476, 19.295], [6.258, 1.559, 20.412], [1.07, 6.919, 24.007], [10.03, 2.389, 15.021], [4.596, 8.063, 20.283], [9.82, 0.511, 24.431], [1.113, 9.4, 18.752], [8.074, 5.444, 22.624], [2.819, 4.33, 22.914], [4.574, 2.92, 22.428], [10.276, 4.326, 13.847], [8.063, 1.329, 18.696], [3.499, 8.125, 15.197], [0.871, 2.76, 16.788], [7.845, 3.991, 18.775], [4.826, 7.031, 16.542], [7.932, 0.708, 15.291], [10.04, 0.715, 16.897], [6.57, 9.855, 15.007], [3.38, 2.546, 14.358], [7.111, 5.742, 13.077], [6.582, 5.622, 17.149], [1.154, 6.096, 12.944], [4.751, 10.37, 14.557], [3.308, 6.416, 13.215], [7.922, 4.601, 14.787], [6.05, 0.02, 16.789], [7.647, 4.178, 16.57], [4.071, 5.42, 15.128], [4.52, 1.838, 16.106], [6.544, 8.092, 15.472], [9.6, 4.279, 17.062]]}, "run_times": ["melt and quench of 2 cells with the learned potential PET-MAD, 64 runs (166 atoms): 3,038 to 5,411 s each on 4 vCPUs (AMD EPYC).", "r²SCAN relaxation, 128 runs (166 atoms): 117 to 782 s each on 16 vCPUs (AMD EPYC, Intel Xeon).", "HSE06 single point, 4 runs (166 atoms): 373 to 841 s each on 16 vCPUs (AMD EPYC, Intel Xeon)."]}